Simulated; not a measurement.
{"formula": "Ru2TiSi", "space_group": "Fm-3m", "property": "band gap", "method": {"name": "HSE06, without phonons or spin–orbit coupling, but for the values that name the coupling", "program": "dft", "known_error": "In our tests on 13 compounds of Ru, Rh or Os without moments, to which it gave under 2.3 eV, HSE06's gap was always wider than the measured one, by 0.35 eV on average."}, "structure": {"cell": {"a": 5.96}, "sites": [["Ru", "8c", 0.25, 0.25, 0.25], ["Ti", "4a", 0, 0, 0], ["Si", "4b", 0.5, 0.5, 0.5]], "relaxed_in": "r²SCAN", "starting_structure": "a calculated one from the Materials Cloud three-dimensional crystals database, as copied in the data set Massive Atomic Diversity"}, "values": {"band_gap_eV": 0.73, "gap_type": "indirect", "valence_top_at": "Γ", "conduction_bottom_at": "X", "least_direct_gap_eV": 1.25, "least_direct_gap_at": "Γ", "band_gap_with_spin_orbit_eV": 0.7}, "measured": ["Measured: band gap 0.24 eV (polycrystal)."], "ground_state": {"method": "r²SCAN", "program": "dft", "energy_above_hull_meV_per_atom": 0, "band_gap_eV": 0.11, "magnetic_order": "none"}, "notes_on_the_results": {"notes": ["The gap with spin–orbit coupling is HSE06's, less the 0.03 eV that the coupling takes from the gap in r²SCAN on this structure."]}, "run_times": {"this_property": ["HSE06 single point with band energies (4 atoms, 7×7×7 k-mesh, bands at 1 k-point): 8 s on 16 vCPUs (AMD EPYC).", "r²SCAN+SOC single point with band energies (4 atoms, 7×7×7 k-mesh, with a search for the band edges): 32 s on 4 vCPUs (Intel Xeon).", "Together these used 4.3 vCPU-minutes.", "Of these, the runs added for a study of the band edges with spin–orbit coupling used 2.1 vCPU-minutes."]}}